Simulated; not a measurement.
{"formula": "CdZn7Se8", "space_group": "F-43m", "property": "point defect", "of": {"defect": "Cd on Zn's site", "site": ["Zn", "4b", 0.5, 0.5, 0.5]}, "method": {"name": "r²SCAN supercell at one k-point, searched from several starting structures in PBEsol, corrected for its size, and set against HSE06's band edges", "program": "VASP 6.6.1, with our DFT code for the band edges and the permittivity, and pydefect 0.10.1 for the correction", "known_error": "This sort of defect wasn't checked systematically, but donors' levels deeper than 0.1 eV were 0.4 eV from measured ones on average, and anion vacancies' 0.6 eV; formation energies were 0.5 eV off for Schottky and Frenkel pairs, nearly all in halides, and a like calculation of neutral oxygen vacancies was 0.8 eV off."}, "notes": ["An electron that might trap itself beside it wasn't sought. Only the nearest neighbours are listed, so longer bonds may be left out.", "The remaining notes are on the crystal's structure and ground state.", "The gap in r²SCAN is typically 20 to 30% too narrow, by our tests."], "caution": "Some of these results are doubtful; see the notes after them.", "structure": {"cell": {"a": 11.452}, "sites": [["Cd", "4a", 0, 0, 0], ["Zn", "4b", 0.5, 0.5, 0.5], ["Zn", "24g", 0.0007, 0.25, 0.25], ["Se", "16e", 0.3749, 0.3749, 0.3749], ["Se", "16e", 0.8692, 0.8692, 0.8692]], "relaxed_in": "r²SCAN", "starting_structure": "an ordered model of a disordered alloy, made by putting other elements into a structure from the Materials Project or the Crystallography Open Database and relaxing it with the learned potential PET-OMat"}, "values": {"host_band_gap_eV": 2.21, "stable_charges": [0], "transition_levels": [], "formation_energy_with_fermi_level_at_valence_band_top_eV": {"0": 0.0}, "formation_energy_with_fermi_level_in_mid_gap_eV": 0.0, "growth_for_these_energies": {"favours_the_defect": "most", "chemical_potentials_from_elements_at_0_K_eV": {"Cd": 0.0, "Zn": -0.17}, "in_equilibrium_with": ["the phases into which the crystal would decompose, in its place", "solid CdSe from the Materials Project"]}}, "ground_state": {"method": "r²SCAN", "program": "our DFT code", "energy_above_hull_meV_per_atom": 12, "magnetic_order": "none"}, "notes_on_the_results": {"notes": ["Charges from +2 to −2 were calculated, in a supercell of 64 atoms whose images lie 11.5 Å apart. There, at one mean-value k-point, away from Γ, VASP relaxed 16 defect structures with PBEsol, and then, with r²SCAN, the best at each charge that the defect held. A relaxation stops, often at its first step in the second functional, once it is predicted to gain under 4 meV more in the first or 8 meV in the second, and that gain is counted. One that runs out of steps may have up to 50 meV left. The size correction (after Kumagai and Oba) uses a static permittivity of 9.6. Of two sites it is on the one that is lowest at a charge of 0, by 0.08 eV in PBEsol. Its other charges were started only there, and on another site its levels may differ.", "Aligned by the mean electrostatic potential, HSE06's valence-band top lies 0.32 eV below r²SCAN's, and its conduction-band bottom 0.22 eV above r²SCAN's, whose gap is 1.67 eV with the supercell's settings. Unless it is said below, a deep level stays put while those edges move, so its depth changes by that edge's shift.", "The defect is neutral at every Fermi level, with no level in the gap.", "At a charge of 0, it has 4 Se at 2.63 Å, where Zn had 4 Se at 2.48 Å.", "These energies put the crystal 12 meV per atom above its competing phases of other formulas, which is within the functional's error, so it is taken as level with them, which narrows the chemical potentials' range or fixes them.", "With the Fermi level at the valence-band top, the formation energy is 1.39 eV at a charge of +2. By these runs that charge is never stable, and in a larger cell the defect may not keep it."]}, "run_times": {"this_property": ["Our DFT code, r²SCAN single point (16 atoms, 3×3×3 k-mesh): 6 s on 4 vCPUs (AMD EPYC).", "Our DFT code, HSE06 single point (16 atoms, 3×3×3 k-mesh): 28 s on 16 vCPUs (AMD EPYC).", "Our DFT code, r²SCAN single point with band energies (16 atoms, 4×4×4 k-mesh, bands at 4 k-points): 8 s on 4 vCPUs (AMD EPYC).", "Our DFT code, r²SCAN DFPT Γ-point phonons, permittivity and Born charges with their ground state (16 atoms, 4×4×4 k-mesh, 4×4×4 k-mesh for the density and further k-points of its own for the field's response): 78 s on 16 vCPUs (AMD EPYC).", "pydefect, finite-size charge corrections, 14 runs: 2 to 3 s each on 4 vCPUs (AMD EPYC), summing to 36 s.", "Its runs, timed or not, include those on the perfect crystal, and any on an element, but not those behind its hull of competing phases."]}}